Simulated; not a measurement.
{"formula": "Hf2Mn4Al3C3", "space_group": "C2/c", "property": "electric field gradients and quadrupole couplings", "method": {"name": "r²SCAN", "program": "dft", "known_error": "In our tests on 74 crystals, none a known magnet or with a U, 83 quadrupole couplings lay typically 10% from the measured ones, but small ones can be far off, and in four salts with nearly degenerate d orbitals Fe's Mössbauer splittings were mostly 1.6 to 3 times too large."}, "notes": ["The gradients are for atoms at rest. Vzz is the tensor's principal value of largest size. A coupling is the size of eQVzz/h, for the isotope's tabulated quadrupole moment Q (Stone, IAEA, INDC(NDS)-0833, 2021). A site's number counts its element's sites in the structure's order.", "Spin–orbit coupling is left out, which can move the gradients at and beside Hf. In our tests it moved some heavy elements' by next to nothing, and Bi's in Bi₂Se₃ by over half.", "The gradients are those of the magnetic state, whose order, uneven filling of the orbitals or slight distortion can give a site a gradient or an asymmetry that the structure's symmetry forbids. Where it makes a site's atoms differ, the largest is given. An NQR line leaves out the hyperfine field of that order, which would split it.", "The remaining notes are on the crystal's structure and ground state.", "r²SCAN can give a metal moments that are too large, or that the real one lacks, and can choose the wrong order."], "caution": "Some of these results are doubtful; see the notes after them.", "structure": {"cell": {"a": 8.972, "b": 5.21, "c": 13.161, "beta": 103.31}, "sites": [["Hf", "8f", 0.0459, 0.0834, 0.8875], ["Mn", "8f", 0.1086, 0.4132, 0.0784], ["Mn", "8f", 0.2263, 0.417, 0.4216], ["Al", "4e", 0, 0.4302, 0.25], ["Al", "8f", 0.2431, 0.1594, 0.2496], ["C", "4c", 0.25, 0.25, 0], ["C", "8f", 0.0857, 0.2574, 0.5]], "relaxed_in": "r²SCAN", "starting_structure": "a calculated one from the Open Quantum Materials Database"}, "values": {"sites": {"Hf": {"Vzz_1e21_V_per_m2": -4.65, "asymmetry": 0.19, "isotope": "177Hf", "quadrupole_coupling_size_MHz": 379, "highest_NQR_line_MHz": 80.9}, "Mn1": {"Vzz_1e21_V_per_m2": -1.13, "asymmetry": 0.7, "isotope": "55Mn", "quadrupole_coupling_size_MHz": 9.02, "highest_NQR_line_MHz": 2.51}, "Mn2": {"Vzz_1e21_V_per_m2": -1.26, "asymmetry": 0.24, "isotope": "55Mn", "quadrupole_coupling_size_MHz": 10.1, "highest_NQR_line_MHz": 2.98}, "Al1": {"Vzz_1e21_V_per_m2": -1.45, "asymmetry": 0.71, "Vzz_axis": "at 88° to its shortest bond (to Al)", "isotope": "27Al", "quadrupole_coupling_size_MHz": 5.14, "highest_NQR_line_MHz": 1.43}, "Al2": {"Vzz_1e21_V_per_m2": -1.49, "asymmetry": 0.64, "Vzz_axis": "at 89° to its shortest bond (to Al)", "isotope": "27Al", "quadrupole_coupling_size_MHz": 5.29, "highest_NQR_line_MHz": 1.49}, "C1": {"Vzz_1e21_V_per_m2": -1.06, "asymmetry": 0.73}, "C2": {"Vzz_1e21_V_per_m2": 0.5, "asymmetry": 0.85}}}, "ground_state": {"method": "r²SCAN", "program": "dft", "energy_above_hull_meV_per_atom": 104, "magnetic_order": "ferrimagnetic"}, "notes_on_the_results": {"notes": ["By Löwdin's projections, Al1's p orbital along the axis of Vzz holds 0.97 electrons, and the two across it 0.79 each on average; Al2's p orbital along the axis of Vzz holds 0.97 electrons, and the two across it 0.79 each on average. These counts move charge from anions to cations, so they compare only between sites with like neighbours, and to about 0.03 electron. In our tests an imbalance of under 0.2 electron followed the gradient poorly.", "At Hf, Mn1, Mn2, C1 and C2, a coarser mesh of k-points may change the gradient by up to a quarter, or by 0.04 × 10²¹ V/m² where it is small.", "Where the asymmetry is near 1, Vzz's sign and axis say little.", "The remaining notes are on the crystal's structure and ground state.", "Its opposed Mn moments are equal, as in an antiferromagnet, and it counts as ferrimagnetic only because no symmetry relates their sites."]}, "run_times": {"this_property": ["r²SCAN single point with electric field gradients, 2 runs (24 atoms, spin-polarised): 3.3 min (297 k-points) and 5.3 min (676 k-points) on 16 vCPUs (Intel Xeon).", "r²SCAN single point (24 atoms, 297 k-points, spin-polarised): 4.5 min on 16 vCPUs (Intel Xeon).", "Together these used 3.5 vCPU-hours."]}}